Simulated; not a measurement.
{"formula": "Pr3WO6Cl3", "space_group": "P6_3/m", "property": "lattice thermal conductivity", "of": {"temperature_K": 600}, "method": {"name": "the phonons' Boltzmann equation with three-phonon, four-phonon and isotope scattering, and wave-like tunnelling between branches, on forces from r²SCAN", "program": "Our DFT code, phono3py 4.13 and FourPhonon 1.3, with our own scripts for the force constants", "known_error": "In our test of r²SCAN near 300 K on 7 crystals with such strongly damped phonons, it was typically a factor of 1.4 from the measured value, and mostly too low."}, "notes": ["The crystal is taken as perfectly ordered, and any mixing of its elements on one kind of site, as in a solid solution, would usually lower the conductivity, and greatly if their masses differ widely.", "The conductivity is a mean over directions, for the perfect lattice as it is at 0 K, whether or not that survives to this temperature.", "The force constants were fitted to the forces in 54 randomly displaced supercells, with Born charges found by perturbation theory in our DFT code with r²SCAN.", "The strongest bonds set the cubic forces' share, which says little of a loosely held atom.", "The carriers' medians are weighted by the heat that each mode carries, and that of the free path needn't be the product of the other two. These medians follow whichever modes still carry the heat, so more scattering can raise them.", "The carriers' speed along a direction is only its part that way, and the figures that name no direction are of the mean.", "Branches are counted from the lowest at each wavevector.", "The phonons' mesh has 225 wavevectors, and a listed mode's share of the heat is that of all its equivalent wavevectors together. The modes nearest Γ also stand for the longer waves that the mesh misses, so their shares, and those of the lowest frequencies, depend on the mesh.", "Tunnelling between branches is in the conductivity, and is left out of the shares of the heat and of the medians.", "The 4f levels of Pr, which scatter phonons and hold heat in a real crystal, are left out.", "Wavevectors q are in the reciprocal axes of the conventional cell.", "Our tests of these vibrations against measurement had no crystal with a partly filled 4f shell in the core.", "The values leave out spin–orbit coupling.", "The remaining notes are on the crystal's structure and ground state.", "Pr is calculated as trivalent, with its 4f electrons held in the core, so their moment and levels are left out. Its PAW file is pslibrary's, regenerated with an added f projector that was set by agreement with VASP.", "Pr's filled 4f level can really lie above the anions' bands, and narrow the gap greatly.", "The gap in r²SCAN is usually too narrow, unless a real 4f level lies inside it.", "The ground state's values with spin–orbit coupling are our DFT code's without it, plus the changes that VASP finds in r²SCAN, since our DFT code can't add it with our PAW files that hold 4f electrons in the core."], "caution": "Some of these results are doubtful; see the notes after them.", "structure": {"cell": {"a": 9.366, "c": 5.401}, "sites": [["Pr", "6h", 0.4045, 0.0905, 0.25], ["W", "2c", "1/3", "2/3", 0.25], ["O", "12i", 0.1624, 0.5255, 0.0211], ["Cl", "6h", 0.0478, 0.8073, 0.25]], "relaxed_in": "r²SCAN", "starting_structure": "a calculated one from the Materials Project"}, "values": {"conductivity_W_per_m_K": 1.8, "conductivity_by_axis_W_per_m_K": {"a": 1.3, "b": 1.3, "c": 2.8}, "isotopically_pure_conductivity_W_per_m_K": 1.8, "conductivity_in_100_nm_grains_W_per_m_K": 1.6, "conductivity_by_axis_within_one_100_nm_grain_W_per_m_K": {"a": 1.1, "b": 1.1, "c": 2.5}, "frequency_below_which_heat_is_carried_in_100_nm_grains_cm-1": {"50%": 59, "90%": 372}, "percent_of_heat_by_the_lowest_three_branches_in_100_nm_grains": 65, "lattice_thermal_diffusivity_mm2_per_s": 0.73, "isochoric_heat_capacity_MJ_per_m3_K": 2.48, "heat_carriers": {"median_free_path_nm": 12, "median_speed_km_per_s": 2.7, "median_lifetime_ps": 4.6, "percent_of_heat_capacity_that_carries_half_the_heat": 0.75}, "heat_carriers_along_the_best_direction": {"median_speed_km_per_s": 2.1, "median_lifetime_ps": 2.7, "percent_of_heat_capacity_that_carries_half_the_heat": 1.1}, "heat_carriers_along_the_worst_direction": {"median_speed_km_per_s": 1.8, "median_lifetime_ps": 5.7, "percent_of_heat_capacity_that_carries_half_the_heat": 0.25}, "frequency_below_which_heat_is_carried_cm-1": {"50%": 52, "90%": 278}, "percent_of_heat_by_frequency_cm-1": {"0 to 50": 46, "50 to 100": 31, "100 to 150": 5, "150 to 200": 4, "200 to 250": 2, "250 to 300": 1, "300 to 350": 0, "350 to 400": 3, "400 to 450": 1, "450 to 500": 1, "over 500": 4}, "percent_of_heat_by_branch": {"1": 23, "2": 26, "3": 22, "4": 2, "5": 3, "6": 1, "7 to 78": 23}, "modes_that_carry_the_most_heat": [{"branch": 3, "at": "q = (1/5, 0, 0)", "equivalent_wavevectors": 6, "frequency_cm-1": 42, "speed_km_per_s": 4.9, "lifetime_ps": 7.7, "percent_of_heat": 6.6}, {"branch": 2, "at": "q = (1/5, 0, 1/9)", "equivalent_wavevectors": 12, "frequency_cm-1": 35, "speed_km_per_s": 3.1, "lifetime_ps": 11, "percent_of_heat": 6.4}, {"branch": 3, "at": "q = (1/5, 0, 1/9)", "equivalent_wavevectors": 12, "frequency_cm-1": 54, "speed_km_per_s": 4.5, "lifetime_ps": 4.9, "percent_of_heat": 6.1}, {"branch": 3, "at": "q = (0, 0, 1/9)", "equivalent_wavevectors": 2, "frequency_cm-1": 39, "speed_km_per_s": 5.6, "lifetime_ps": 14, "percent_of_heat": 4.6}, {"branch": 1, "at": "q = (1/5, 0, 1/9)", "equivalent_wavevectors": 12, "frequency_cm-1": 30, "speed_km_per_s": 2.7, "lifetime_ps": 10, "percent_of_heat": 4.5}, {"branch": 2, "at": "q = (1/5, 0, 0)", "equivalent_wavevectors": 6, "frequency_cm-1": 23, "speed_km_per_s": 2.7, "lifetime_ps": 15, "percent_of_heat": 4.1}, {"branch": 1, "at": "q = (1/5, 0, 0)", "equivalent_wavevectors": 6, "frequency_cm-1": 23, "speed_km_per_s": 2.7, "lifetime_ps": 14, "percent_of_heat": 3.6}, {"branch": 2, "at": "q = (1/5, 1/5, 1/9)", "equivalent_wavevectors": 12, "frequency_cm-1": 47, "speed_km_per_s": 2.8, "lifetime_ps": 5.6, "percent_of_heat": 2.2}], "heat_capacity_weighted_anharmonic_linewidth_percent_of_frequency": 4.5, "cubic_forces_at_classical_thermal_displacements_percent_of_harmonic": 20, "four_phonon_percent_of_heat_carrying_phonons_scattering": 9, "tunnelling_percent_of_conductivity": 23}, "ground_state": {"method": "r²SCAN", "program": "our DFT code", "energy_above_hull_meV_per_atom": 0, "magnetic_order_without_4f_moments": "none"}, "notes_on_the_results": {"notes": ["The conductivity would be 8% higher without four-phonon scattering, and unchanged in the relaxation-time approximation.", "Our own correction for the longest sound waves, which phono3py's mesh samples poorly, gives 12% of the conductivity.", "The grains' walls are taken to scatter every phonon. The conductivity in grains includes 0.41 W/(m K) of tunnelling, which was calculated again with the walls' scattering added to the modes' widths. The values by axis within one grain include tunnelling.", "Tunnelling isn't calculated again for the mean values without four-phonon scattering and with one isotope of each element, but is held at 0.41 W/(m K).", "By the fitted force constants, the lowest optical mode at Γ is 82 cm⁻¹, moving the atoms mostly along c, with 53% of its kinetic energy on Pr and 41% on W; and the lowest mode of the waves that double the cell, at M, is 47 cm⁻¹, moving the atoms mostly along c, with 56% of its kinetic energy on Pr, 26% on W and 12% on O. A mode can be low because its atoms are heavy, so these shares needn't show which atom is held most loosely.", "At 600 K its phonons are strongly damped. Heat then also shifts their frequencies, which is left out, and can change the value by a third or more.", "A separate calculation of its harmonic spectrum, by frozen waves, found no imaginary mode at its own wavevectors."]}, "run_times": {"this_property": ["Drawing of randomly displaced supercells: 2 s on 4 vCPUs (AMD EPYC).", "Our DFT code, r²SCAN single point, 58 runs: from 15 s (78 atoms, 4 k-points) to 61 s (130 atoms, 4 k-points) on 16 vCPUs, summing to 26 min.", "Our DFT code, r²SCAN DFPT permittivity and Born charges with their ground state (26 atoms, 45 k-points, 96-point k-mesh for the field's response in a reduced basis): 3.8 min on 16 vCPUs (AMD EPYC).", "phono3py and FourPhonon, phonon Boltzmann transport with three-phonon scattering and randomly sampled four-phonon processes, after a fit of force constants to given forces (26 atoms, 225 three-phonon q-points): 3.0 min on 16 vCPUs (Intel Xeon).", "Together these used 8.7 vCPU-hours."]}}